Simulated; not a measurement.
{"formula": "NaPO3", "space_group": "P-1", "property": "band gap under pressure", "method": {"name": "r²SCAN, from cells of slightly less and more volume with the shape and atoms relaxed, at 0 K", "program": "dft", "known_error": "In our tests of r²SCAN on nine mostly stiff crystals without moments, the gap's dE/d ln V was on average 1.0 eV from the measured one and its dE/dP 7 meV per GPa, though a soft crystal's error per GPa can be many times that."}, "notes": ["The remaining notes are on the crystal's structure and ground state.", "The gap in r²SCAN is typically 20 to 30% too narrow, by our tests."], "structure": {"cell": {"a": 7.017, "b": 7.066, "c": 7.832, "alpha": 93.61, "beta": 103.12, "gamma": 90.01}, "sites": [["Na", "2i", 0.0551, 0.2516, 0.2799], ["Na", "2i", 0.256, 0.4769, 0.0148], ["Na", "2i", 0.4215, 0.7434, 0.7017], ["P", "2i", 0.0405, 0.7369, 0.3187], ["P", "2i", 0.2806, 0.9461, 0.1162], ["P", "2i", 0.3792, 0.2644, 0.6784], ["O", "2i", 0.0431, 0.5623, 0.2016], ["O", "2i", 0.1271, 0.7334, 0.5099], ["O", "2i", 0.132, 0.9133, 0.2424], ["O", "2i", 0.1772, 0.1839, 0.7105], ["O", "2i", 0.2424, 0.8062, 0.962], ["O", "2i", 0.2755, 0.1541, 0.0956], ["O", "2i", 0.3658, 0.2694, 0.4873], ["O", "2i", 0.4415, 0.4381, 0.7968], ["O", "2i", 0.4893, 0.9124, 0.247]], "relaxed_in": "r²SCAN", "starting_structure": "a calculated one from the Materials Project"}, "values": {"gap_slope_with_pressure_meV_per_GPa": 58.3, "gap_slope_with_log_volume_eV": -2.66, "least_direct_gap_slope_with_log_volume_eV": -2.7, "hydrostatic_bulk_modulus_GPa": 45.6}, "ground_state": {"method": "r²SCAN", "program": "dft", "energy_above_hull_meV_per_atom": 0, "band_gap_eV": 6.03, "magnetic_order": "none"}, "notes_on_the_results": {"notes": ["With 2% less and more volume (steps of 0.02 in ln V), and the shape and atoms relaxed, the pressure changes by +0.98 and −0.84 GPa, which is a bulk modulus of 45.6 GPa. Each 1% of volume changes a by 0.16%, b by 0.32% and c by 0.56%, and the angles too.", "The r²SCAN gap changes by +54 meV when squeezed and by −53 meV when stretched, so dE/d ln V is −2.66 eV and dE/dP is 58.3 meV per GPa.", "The least direct gap changes by +54 meV when squeezed and by −54 meV when stretched, so its dE/d ln V is −2.70 eV and its dE/dP is 59.2 meV per GPa."]}, "run_times": {"this_property": ["r²SCAN relaxation in a fixed cell, 9 runs (30 atoms, 120 k-points): from 23 s (2 steps) to 57 s (6 steps) on 16 vCPUs (AMD EPYC), summing to 6.5 min.", "r²SCAN single point with band energies, 3 runs (30 atoms, 24 k-points): from 12 s (bands at 68 k-points) to 13 s (bands at 49 k-points) on 16 vCPUs (AMD EPYC), summing to 38 s.", "Together these used 1.9 vCPU-hours."]}}